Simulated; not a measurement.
{"formula": "Ba2PdGa10", "space_group": "I4/mmm", "property": "surface energy and work function", "of": {"face": "(0 0 1)", "terminations": ["half a plane of Ba, with Ga at 1.36 Å beneath it as cut", "half a plane of Ba, with Ga at 1.24 Å beneath it as cut"]}, "method": {"name": "r²SCAN on a slab", "program": "dft", "known_error": "In our r²SCAN tests, work functions were 0.2 eV too low on average and up to 0.7 (37 faces of 16 crystals), and five elements' mean surface energies within 21% of measurement; compounds' are untested."}, "notes": ["The surface stress is rough: in our test on one face of a metal, it went from 0.8 to 1.9 N/m with the mesh and the thickness.", "The cut leaves half of one plane on each side, and a face that ends in a whole plane can have very different values.", "The cut breaks 39.6 Ba–Ga (3.41 to 3.57 Å) and 4.9 Ga–Ga (2.60 Å) bonds per nm², for the two new faces together.", "The slab's two sides differ, so its energy and stress are their means, and any pair of numbers is in the order of the terminations.", "The slab is bare and stoichiometric. A learned potential (PET-OMat) chose its cut and starting positions, from which r²SCAN relaxed it, with its middle held. A reconstruction may have been missed, and no other thickness was tried."], "structure": {"cell": {"a": 4.496, "c": 27.009}, "sites": [["Ba", "4e", 0, 0, 0.1474], ["Pd", "2a", 0, 0, 0], ["Ga", "4d", 0, 0.5, 0.25], ["Ga", "4e", 0, 0, 0.3024], ["Ga", "4e", 0, 0, 0.3987], ["Ga", "8g", 0, 0.5, 0.0491]], "relaxed_in": "r²SCAN", "starting_structure": "a guess, made by putting other elements into another crystal's structure, and relaxing or resizing it with learned potentials", "slab": {"atoms": 26, "thickness_A": 13.5, "surface_cell": {"a": 6.36, "b": 6.36, "gamma": 90.0}}}, "values": {"mean_surface_energy_J_per_m2": 0.98, "work_function_eV": [2.08, 2.09], "mean_tensile_surface_stress_averaged_over_directions_N_per_m": 0.9, "outer_atoms_move_out_from_slab_middle_A": [{"Ba": -0.18}, {"Ba": -0.17}]}, "ground_state": {"method": "r²SCAN", "program": "dft", "energy_above_hull_meV_per_atom": 2, "magnetic_order": "none"}, "notes_on_the_results": {"notes": ["Another cut of this face gives 0.99 J/m², as the mean of its two sides."]}, "run_times": {"this_property": ["The learned potential PET-OMat, first guess at the structure, which DFT may not use (13 atoms): 10 s on 4 vCPUs (AMD EPYC).", "The learned potential PET-OMat, screening and relaxations of candidate slabs, 4 runs: from 33 s (at most 112 atoms, 1 face) to 4.2 min (at most 112 atoms, 13 faces) on 16 vCPUs, summing to 8.6 min.", "r²SCAN relaxation in a fixed cell, 6 runs (cell with vacuum): from 23 s (13 atoms, 81 k-points, 4 steps) to 2.8 min (78 atoms, 15 k-points, 5 steps) on 16 vCPUs, summing to 8.0 min.", "r²SCAN single point, 10 runs: from 39 s (26 atoms, 81 k-points, cell with vacuum) to 3.0 min (78 atoms, 28 k-points, cell with vacuum) on 16 vCPUs, summing to 16 min.", "r²SCAN single point (13 atoms, 169 k-points, cell with vacuum): 31 s on 4 vCPUs (AMD EPYC).", "Together these used 8.6 vCPU-hours.", "These runs were for 6 cuts of its faces together."]}}